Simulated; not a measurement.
{"material": "amorphous SiO₂/largely crystalline HfO₂ with an oxide layer of 75% Po and 25% Ta", "family": "dipole layers between amorphous silica and largely crystalline hafnia", "design": {"dopant": "Po", "codopant": "Ta", "share": 25}, "added_cations_1e14_per_cm2": {"Po": 5.44, "Ta": 1.81}, "method": "Learned potentials made this structure. NEP89 quenched the two films, and PET-MAD relaxed them, and then, with every mass set to 25 u, melted the middle of the stack at 5000 K, held it at 3200 K for 4.5 ps, cooled it to 1400 K in 9 ps and then to 100 K, and relaxed it. r²SCAN at 500 eV (PAW, Γ point, dipole correction) then relaxed it for up to 12 steps, towards 0.12 eV/Å. Atoms tagged 0 stayed where the potentials put them, and those tagged 2 moved as one body. The undoped stacks' and crystalline oxides' values were calculated beforehand in the DFT code, with the same PAW files. A threshold shift is the vacuum step of a blank, which is the same stack with a layer of HfO₂, less this stack's.", "check_against_measurements": "This method missed its check: for six elements, differences between mean shifts were 0.32 V off, where 0.25 was allowed and predicting no change gives 0.44. That supports a large change's direction, and not its size. The other quantities are unchecked. No measured shift was compared for Po.", "limits": "There is no silicon channel, gate metal or fixed charge, and the layer was put at the interface by hand. The potentials have no explicit long-range electrostatics. PET-MAD's energies favour large dipoles more than r²SCAN's do, so it probably exaggerates differences between layers. The slab's free faces can set its gap. The melt's height is fixed by an assumed volume for each oxide, which the added thickness mostly repeats.", "note": "This is one small glass. Its step scatters from glass to glass by 0.6 to 1.2 V, depending on the layer, so only the mean of many is a prediction. A state's shares are as the DFT code divides it among the atoms, and another division would give other shares.", "zero_of_the_shifts": "The blank only adds HfO₂ to HfO₂, which should shift nothing, yet its vacuum step lies 0.26 ± 0.05 V from that of the stack with no layer, for an unknown cause. So the zero of these shifts is unsure by about that much, and those from the blank were mostly more negative than the measured ones.", "threshold_shift_of_all_cells_V": {"mean": -0.857, "standard_error": 0.063, "cells": 126, "mean_from_the_stack_with_no_layer": -0.587}, "r2SCAN": {"vacuum_step_hafnia_less_silica_eV": 0.886, "slab_gap_eV": 1.203, "highest_filled_state_shares": {"Si": 0.0, "O": 0.95, "Hf": 0.04, "Ta": 0.0, "Po": 0.0}, "lowest_empty_state_shares": {"Si": 0.03, "O": 0.45, "Hf": 0.0, "Ta": 0.0, "Po": 0.51}, "threshold_shift_V": -2.738, "largest_force_left_eV_per_angstrom": 0.104, "dopants": {"Po": {"effective_coordination_number": 3.66, "oxygen_bond_angstrom": 2.093, "share_of_its_oxygens_on_Si": 0.45, "share_of_its_oxygens_on_Hf": 0.55}, "Ta": {"effective_coordination_number": 4.3, "oxygen_bond_angstrom": 1.883, "share_of_its_oxygens_on_Si": 0.11, "share_of_its_oxygens_on_Hf": 0.89}}, "Si_O_Si_bridges": 39, "oxygens_on_one_Si": 18, "O_O_bonds": 0}, "structure_from_the_learned_potentials": {"cell_angstrom": [10.5, 10.5, 30.0], "elements": "Si Si Si O O O O O Si O O O O O O O O O Si O Si O O O Si O O O O O Si O Si O O Si Si O Si Si Si O O O Si O O O Si O O Si O Si Si O O O O O O O O Si O O O Si Si O Si Si Hf O O Hf Hf O Hf O O O O O O Hf O Hf O Hf Hf O O Hf Hf O O O O Hf O O Hf O O O O Hf Hf Hf O Hf O O O O O Hf O O O O O Hf O Hf Hf O Hf O O O Hf O Hf O O O O O Hf O O O O O Ta Po Po O Po O O O O Po O O O O O Po O O O O Po Ta O", "tags": "1010001100100101101101001010101101011000111101100110110100011001010110001221222122211212222212121222111211211122111121211121212211112222212111211111111111111111111111111", "positions_angstrom": [[5.258, 9.424, 10.799], [5.356, 6.507, 6.028], [5.519, 1.62, 9.322], [4.18, 5.397, 5.867], [1.628, 4.806, 5.796], [1.114, 8.47, 7.962], [4.956, 2.634, 10.392], [3.649, 9.403, 11.011], [8.049, 5.33, 6.24], [6.78, 2.412, 8.693], [2.436, 8.289, 15.38], [6.089, 2.103, 6.176], [2.906, 4.525, 8.092], [2.664, 0.66, 12.909], [0.042, 10.028, 6.164], [7.922, 1.833, 12.82], [2.003, 5.0, 13.518], [6.75, 5.894, 5.435], [2.849, 5.597, 9.312], [6.161, 9.403, 12.142], [1.043, 8.726, 6.37], [5.551, 8.111, 9.896], [2.514, 9.02, 5.811], [9.442, 9.755, 8.496], [0.331, 1.766, 9.714], [4.476, 9.098, 7.714], [8.742, 7.275, 13.678], [7.927, 3.803, 6.748], [1.162, 7.439, 19.047], [8.487, 1.21, 6.945], [0.24, 4.692, 10.578], [0.7, 3.317, 9.877], [0.017, 8.71, 9.12], [10.347, 4.686, 12.145], [3.513, 2.834, 6.154], [1.937, 1.948, 12.222], [3.961, 8.823, 15.667], [0.571, 7.324, 5.71], [4.574, 1.642, 6.528], [4.758, 7.742, 8.548], [10.498, 10.477, 14.959], [1.423, 1.184, 10.825], [5.878, 0.229, 10.051], [4.525, 9.153, 14.135], [0.358, 5.767, 6.149], [0.641, 9.194, 10.542], [7.451, 6.051, 11.528], [5.62, 6.753, 7.611], [9.351, 6.058, 8.674], [1.439, 5.723, 10.154], [9.287, 4.945, 9.837], [4.083, 9.208, 6.134], [3.938, 5.104, 10.408], [0.583, 4.208, 13.6], [9.804, 0.37, 7.368], [9.623, 7.426, 9.462], [4.896, 7.964, 5.409], [0.142, 5.61, 7.77], [4.504, 1.344, 8.132], [9.381, 1.4, 10.372], [2.944, 3.124, 11.853], [0.369, 1.413, 8.072], [4.37, 0.25, 5.71], [4.267, 3.783, 11.27], [9.456, 5.36, 5.413], [7.624, 4.795, 13.653], [3.315, 7.041, 8.715], [7.552, 6.389, 13.138], [6.031, 8.774, 13.661], [8.207, 6.273, 7.56], [3.06, 4.377, 6.468], [7.349, 2.369, 7.157], [2.47, 0.756, 17.099], [9.972, 5.26, 24.535], [6.475, 8.067, 24.59], [8.541, 4.868, 20.499], [1.225, 9.218, 24.159], [9.974, 0.01, 24.536], [8.223, 3.967, 24.164], [2.946, 6.365, 20.919], [1.224, 7.748, 22.769], [1.222, 5.224, 22.577], [2.972, 5.26, 24.53], [2.199, 5.901, 16.097], [6.538, 9.513, 20.046], [2.974, 1.384, 23.06], [7.713, 3.124, 20.079], [8.226, 9.217, 24.163], [6.471, 2.817, 24.591], [6.473, 1.381, 23.066], [1.223, 3.968, 24.158], [8.221, 2.496, 22.777], [3.272, 9.254, 19.849], [2.974, 6.634, 23.06], [8.204, 0.6, 20.309], [4.732, 10.473, 22.578], [5.842, 6.945, 18.678], [2.975, 8.07, 24.586], [4.729, 5.224, 22.579], [4.724, 3.968, 24.161], [4.981, 3.839, 20.288], [2.99, 1.372, 21.01], [1.117, 5.656, 20.17], [8.224, 7.747, 22.774], [2.222, 3.91, 19.565], [6.014, 3.896, 17.825], [8.223, 5.221, 22.58], [9.337, 4.916, 16.807], [5.747, 5.752, 17.004], [1.141, 7.489, 16.936], [4.726, 7.748, 22.772], [9.971, 1.382, 23.063], [10.373, 3.977, 20.508], [9.897, 6.825, 16.436], [7.669, 1.286, 18.373], [6.316, 1.297, 20.952], [8.223, 10.472, 22.581], [4.767, 5.794, 20.22], [6.473, 5.258, 24.538], [9.224, 9.558, 19.618], [2.835, 2.639, 16.841], [7.703, 8.691, 17.374], [1.222, 10.473, 22.576], [8.403, 7.999, 15.628], [9.977, 8.069, 24.586], [2.552, 4.406, 17.557], [4.727, 9.218, 24.161], [1.221, 2.497, 22.769], [1.259, 2.363, 20.407], [4.02, 10.097, 16.607], [0.77, 5.344, 17.983], [4.759, 7.45, 16.071], [6.475, 6.631, 23.064], [4.724, 2.498, 22.771], [9.973, 6.633, 23.062], [6.474, 0.008, 24.539], [2.975, 0.01, 24.529], [10.457, 10.389, 13.235], [2.972, 2.82, 24.584], [1.421, 1.08, 18.883], [4.638, 0.054, 20.407], [3.964, 5.536, 18.318], [9.974, 2.819, 24.588], [9.917, 6.466, 20.952], [6.632, 6.223, 20.965], [4.75, 1.29, 18.846], [5.998, 2.717, 19.246], [8.68, 0.256, 12.005], [3.48, 6.077, 14.524], [10.29, 4.399, 14.949], [7.648, 7.965, 19.247], [4.498, 4.764, 15.644], [9.238, 0.876, 15.437], [5.363, 4.148, 12.393], [7.518, 6.15, 16.121], [1.953, 9.389, 12.186], [9.985, 1.355, 20.935], [8.503, 5.443, 18.599], [0.831, 2.61, 13.181], [7.932, 3.412, 16.194], [7.211, 9.349, 14.55], [1.208, 9.432, 19.733], [1.385, 9.432, 17.677], [6.119, 7.139, 13.516], [1.36, 0.62, 15.468], [10.071, 2.946, 17.546], [7.38, 3.992, 11.831], [8.696, 1.962, 16.904], [10.244, 8.992, 15.506]]}, "structure_after_r2SCAN": {"cell_angstrom": [10.5, 10.5, 30.0], "elements": "Si Si Si O O O O O Si O O O O O O O O O Si O Si O O O Si O O O O O Si O Si O O Si Si O Si Si Si O O O Si O O O Si O O Si O Si Si O O O O O O O O Si O O O Si Si O Si Si Hf O O Hf Hf O Hf O O O O O O Hf O Hf O Hf Hf O O Hf Hf O O O O Hf O O Hf O O O O Hf Hf Hf O Hf O O O O O Hf O O O O O Hf O Hf Hf O Hf O O O Hf O Hf O O O O O Hf O O O O O Ta Po Po O Po O O O O Po O O O O O Po O O O O Po Ta O", "tags": "1010001100100101101101001010101101011000111101100110110100011001010110001221222122211212222212121222111211211122111121211121212211112222212111211111111111111111111111111", "positions_angstrom": [[5.331, 9.431, 10.709], [5.356, 6.507, 6.028], [5.535, 1.61, 9.311], [4.18, 5.397, 5.867], [1.628, 4.806, 5.796], [1.114, 8.47, 7.962], [5.025, 2.579, 10.446], [3.74, 9.453, 10.988], [8.049, 5.33, 6.24], [6.78, 2.412, 8.693], [2.594, 8.535, 14.97], [6.089, 2.103, 6.176], [2.906, 4.525, 8.092], [2.78, 0.71, 12.846], [0.042, 10.028, 6.164], [7.978, 1.922, 12.849], [2.125, 5.077, 13.391], [6.75, 5.894, 5.435], [2.881, 5.588, 9.314], [6.352, 9.439, 11.952], [1.043, 8.726, 6.37], [5.582, 8.072, 9.872], [2.514, 9.02, 5.811], [9.442, 9.755, 8.496], [0.327, 1.729, 9.741], [4.476, 9.098, 7.714], [8.944, 7.354, 13.495], [7.927, 3.803, 6.748], [1.235, 7.627, 18.761], [8.487, 1.21, 6.945], [0.266, 4.673, 10.551], [0.711, 3.286, 9.878], [0.017, 8.71, 9.12], [10.381, 4.705, 12.113], [3.513, 2.834, 6.154], [2.012, 1.983, 12.188], [4.109, 9.003, 15.433], [0.571, 7.324, 5.71], [4.574, 1.642, 6.528], [4.758, 7.742, 8.548], [10.749, 10.63, 14.952], [1.499, 1.174, 10.803], [5.938, 0.19, 9.905], [4.828, 9.392, 13.993], [0.358, 5.767, 6.149], [0.699, 9.192, 10.515], [7.508, 6.054, 11.468], [5.62, 6.753, 7.611], [9.351, 6.058, 8.674], [1.477, 5.696, 10.141], [9.31, 4.919, 9.808], [4.083, 9.208, 6.134], [4.029, 5.096, 10.351], [0.716, 4.286, 13.536], [9.804, 0.37, 7.368], [9.628, 7.421, 9.459], [4.896, 7.964, 5.409], [0.142, 5.61, 7.77], [4.504, 1.344, 8.132], [9.434, 1.336, 10.459], [2.984, 3.171, 11.77], [0.369, 1.413, 8.072], [4.37, 0.25, 5.71], [4.342, 3.791, 11.251], [9.456, 5.36, 5.413], [7.745, 4.888, 13.636], [3.315, 7.041, 8.715], [7.719, 6.465, 13.049], [6.279, 8.93, 13.499], [8.207, 6.273, 7.56], [3.06, 4.377, 6.468], [7.349, 2.369, 7.157], [2.763, 0.97, 17.069], [10.086, 5.538, 24.295], [6.589, 8.345, 24.35], [8.642, 5.08, 20.311], [1.339, 9.496, 23.919], [10.088, 0.288, 24.296], [8.336, 4.245, 23.924], [3.048, 6.628, 20.666], [1.338, 8.026, 22.528], [1.336, 5.502, 22.337], [3.086, 5.538, 24.29], [2.324, 6.164, 15.926], [6.625, 9.711, 19.846], [3.088, 1.662, 22.82], [7.816, 3.362, 19.806], [8.339, 9.495, 23.923], [6.584, 3.095, 24.351], [6.586, 1.659, 22.826], [1.337, 4.246, 23.918], [8.335, 2.774, 22.537], [3.373, 9.485, 19.66], [3.088, 6.912, 22.82], [8.317, 0.786, 20.123], [4.846, 10.751, 22.338], [5.957, 7.159, 18.428], [3.088, 8.348, 24.346], [4.843, 5.502, 22.339], [4.838, 4.246, 23.921], [5.106, 4.081, 20.039], [3.109, 1.616, 20.775], [1.218, 5.89, 19.971], [8.338, 8.025, 22.534], [2.342, 4.126, 19.372], [6.119, 4.04, 17.559], [8.336, 5.499, 22.34], [9.485, 5.041, 16.731], [5.859, 5.905, 16.822], [1.259, 7.777, 16.676], [4.84, 8.026, 22.532], [10.085, 1.66, 22.823], [10.472, 4.22, 20.313], [10.012, 6.968, 16.315], [7.684, 1.45, 18.18], [6.409, 1.55, 20.693], [8.336, 10.75, 22.341], [4.872, 6.036, 20.012], [6.587, 5.536, 24.297], [9.358, 9.807, 19.348], [2.928, 2.851, 16.636], [7.807, 8.889, 17.109], [1.336, 10.751, 22.336], [8.581, 8.095, 15.488], [10.09, 8.347, 24.346], [2.64, 4.595, 17.385], [4.841, 9.496, 23.921], [1.335, 2.775, 22.529], [1.358, 2.585, 20.201], [4.202, 10.224, 16.425], [0.834, 5.426, 17.789], [4.809, 7.58, 15.835], [6.589, 6.909, 22.824], [4.838, 2.776, 22.531], [10.086, 6.911, 22.822], [6.588, 0.286, 24.299], [3.089, 0.288, 24.289], [10.629, 10.505, 13.224], [3.085, 3.098, 24.344], [1.544, 1.241, 18.723], [4.73, 0.286, 20.212], [4.09, 5.715, 18.099], [10.088, 3.097, 24.348], [10.012, 6.731, 20.689], [6.753, 6.507, 20.709], [4.764, 1.507, 18.591], [6.093, 2.91, 19.026], [8.729, 0.264, 12.224], [3.595, 6.22, 14.362], [10.452, 4.516, 14.889], [7.729, 8.17, 19.029], [4.619, 4.919, 15.431], [9.432, 0.967, 15.359], [5.431, 4.187, 12.368], [7.62, 6.33, 15.896], [2.035, 9.473, 12.146], [10.082, 1.595, 20.691], [8.545, 5.689, 18.408], [0.924, 2.672, 13.141], [8.096, 3.549, 16.03], [7.592, 9.595, 14.154], [1.311, 9.615, 19.532], [1.629, 9.643, 17.483], [6.343, 7.299, 13.482], [1.602, 0.791, 15.414], [10.134, 3.06, 17.518], [7.435, 4.013, 11.889], [8.799, 2.091, 16.781], [10.482, 9.106, 15.425]]}, "run_times": ["melt and quench of 2 cells with the learned potential PET-MAD, 64 runs (169 atoms): 2,143 to 4,948 s each on 4 vCPUs (AMD EPYC, Intel Xeon).", "r²SCAN relaxation, 128 runs (169 atoms): 543 to 2,041 s each on 16 vCPUs (AMD EPYC, Intel Xeon).", "HSE06 single point, 4 runs (169 atoms): 779 to 1,603 s each on 16 vCPUs (AMD EPYC)."]}